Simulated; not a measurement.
{"guest": "In", "face": "Ir(100)", "about": "In in place of Ir, from the face inwards. That bears on whether it gathers at the face of a growing film of Ir, or is buried in it. The real clean face rebuilds into a denser layer, for which this cell has no room.", "method": "Plane-wave PAW DFT in VASP 6.6.1, with its usual datasets at 450 eV. rev-vdW-DF2 made the structures, from the proposals of the learned potential PET-MAD. RPBE, BEEF-vdW and r²SCAN+rVV10 are single points on those, with all lengths scaled to each one's own lattice. The face is an ideal one, in a small cell with no other defect, and energies are electronic unless they say otherwise. The slab is Ir48, 9.6 Å thick with its lowest 16 atoms held, in a cell of 0.60 nm² by 23.2 Å. Its k-mesh is 3×3 for structures and 5×5 for energies, which are extrapolated from a Gaussian smearing of 0.2 eV, and have a dipole correction. The slab's runs have no spin, and each state was tested for a magnet from one start in rev-vdW-DF2. Against rev-vdW-DF2's, lengths are +0.7% in RPBE, +0.6% in BEEF-vdW, -0.4% in r²SCAN+rVV10. The guest is counted from InH3 less 3/2 H2, in the gas, and the atom that it replaces from solid Ir.", "search": "One Ir atom was replaced in each of 3 of its planes. At each site, PET-MAD relaxed 32 starts up to 1.5 Å off the site, and DFT the lowest one or two that stayed within 2.4 Å of it and left the other atoms on theirs. Any structure in which whole planes of the film had slid was set aside, even if lower, since these values are for the unfaulted film. The guest may be lower between the atoms, on top of the face, or where a neighbour has filled the site, none of which is sought here, and nor is any barrier.", "known_errors": ["Our check against measurements, mostly quoted ones, had only lone atoms in pure metals, with no halogen and only two on a lattice site. It added the interstitials' zero-point energies. For the deepest H's energy against the enthalpy of solution in the bulk, in 14 cases (H), rev-vdW-DF2 was off by a mean 0.11 eV (24% of their mean size), and by 21% in the changes between them, which met our mark. The first figure is 42% in RPBE, 52% in BEEF-vdW and 23% in r²SCAN+rVV10. For the face's state against the deepest, beside the enthalpy of segregation, in 15 cases (C, S, Si and H), rev-vdW-DF2 was off by a mean 0.29 eV (23% of their mean size), and by 56% in the changes between them, which missed our mark. The first figure is 25% in RPBE, 25% in BEEF-vdW and 30% in r²SCAN+rVV10. Those on a lattice site were off by 0.70 eV (50%) and 0.75 eV (79%), against measurements that we had marked beforehand as weak.", "In random samples, the differences between a case's states and tops moved by a mean 0.01 eV (1% of their mean size) and at most 0.10 eV, in 174 cases, with two more k-points each way in rev-vdW-DF2. Lone atoms' formation energies then moved by a mean 0.01 eV (1% of their mean size) and at most 0.14 eV, in 171 cases. The Bader charges' grid wasn't tested.", "Our DFT code, a second code with its own datasets, differed on the energies between states and tops by a mean 0.02 eV (1% of their mean size) and at most 0.14 eV, in 122 cases, and in r²SCAN+rVV10 by a mean 0.02 eV (1% of their mean size) and at most 0.15 eV, in 122 cases. It didn't repeat the formation energies.", "On lattice sites, a larger slab moved those differences in rev-vdW-DF2 by a mean 0.11 eV (13% of their mean size) and at most 0.53 eV, in 18 cases, and the formation energies by a mean 0.09 eV (5% of their mean size) and at most 0.59 eV, in 20 cases.", "Between the atoms, a larger slab moved those differences in rev-vdW-DF2 by a mean 0.08 eV (4% of their mean size) and at most 0.37 eV, in 9 cases, and the formation energies by a mean 0.05 eV (4% of their mean size) and at most 0.20 eV, in 9 cases.", "With three times the starts, on the same potential, 1 of 119 states and 1 of 15 tops were new or over 0.05 eV lower."], "sites": [{"site_under_the_outermost_atoms_Å": 0.0, "the_guest_lies": "in the site", "formation_energy_eV": {"rev-vdW-DF2": -3.69, "RPBE": -3.1, "BEEF-vdW": -3.49, "r²SCAN+rVV10": -3.8, "range": "0.70 eV, 20% of their mean size", "signs": "agree"}, "energy_over_that_at_3.8_Å_eV": {"rev-vdW-DF2": -2.26, "RPBE": -2.11, "BEEF-vdW": -2.11, "r²SCAN+rVV10": -2.17, "range": "0.15 eV, 7% of their mean size", "signs": "agree"}, "in_rev-vdW-DF2": {"move_off_the_site_Å": 0.63, "height_over_the_clean_face's_outermost_atoms_Å": 0.63, "nearest_neighbours_Å": {"Ir": [2.85, 2.85, 2.85, 2.85, 3.11, 3.11, 3.11, 3.11]}, "bader_charge_e": 0.64, "largest_move_of_a_film_atom_Å": 0.05, "it_and_its_neighbours_Å": "In 0.00 0.00 0.63; Ir -1.97 1.96 0.01; Ir 1.97 1.96 0.01; Ir -1.96 -1.97 0.01; Ir 1.97 -1.97 0.01; Ir 0.00 1.92 -1.81; Ir -1.92 0.00 -1.81; Ir 1.92 0.00 -1.81; Ir 0.00 -1.92 -1.81"}}, {"site_under_the_outermost_atoms_Å": 1.8, "the_guest_lies": "in the site", "formation_energy_eV": {"rev-vdW-DF2": -1.29, "RPBE": -0.84, "BEEF-vdW": -1.28, "r²SCAN+rVV10": -1.49, "range": "0.65 eV, 53% of their mean size", "signs": "agree"}, "energy_over_that_at_3.8_Å_eV": {"rev-vdW-DF2": 0.14, "RPBE": 0.15, "BEEF-vdW": 0.1, "r²SCAN+rVV10": 0.14, "range": "0.05 eV, 38% of their mean size", "signs": "agree"}, "in_rev-vdW-DF2": {"move_off_the_site_Å": 0.01, "height_over_the_clean_face's_outermost_atoms_Å": -1.84, "nearest_neighbours_Å": {"Ir": [2.73, 2.73, 2.73, 2.73, 2.77, 2.77, 2.77, 2.77, 2.77, 2.77, 2.77, 2.77]}, "bader_charge_e": 0.94, "largest_move_of_a_film_atom_Å": 0.07, "it_and_its_neighbours_Å": "In 0.00 0.00 -1.84; Ir 0.00 -1.94 0.07; Ir 1.95 0.00 0.07; Ir -1.95 0.00 0.07; Ir 0.00 1.95 0.07; Ir -1.97 0.00 -3.79; Ir 0.00 -1.97 -3.79; Ir 1.97 0.00 -3.79; Ir 0.00 1.97 -3.79; Ir -1.96 -1.96 -1.80; Ir 1.96 -1.96 -1.80; Ir 1.96 1.96 -1.80; Ir -1.96 1.96 -1.80"}}, {"site_under_the_outermost_atoms_Å": 3.8, "the_guest_lies": "in the site", "formation_energy_eV": {"rev-vdW-DF2": -1.43, "RPBE": -0.98, "BEEF-vdW": -1.38, "r²SCAN+rVV10": -1.63, "range": "0.65 eV, 48% of their mean size", "signs": "agree"}, "in_rev-vdW-DF2": {"move_off_the_site_Å": 0.02, "height_over_the_clean_face's_outermost_atoms_Å": -3.75, "nearest_neighbours_Å": {"Ir": [2.78, 2.78, 2.78, 2.78, 2.79, 2.79, 2.79, 2.79, 2.79, 2.79, 2.79, 2.79]}, "bader_charge_e": 0.86, "largest_move_of_a_film_atom_Å": 0.08, "it_and_its_neighbours_Å": "In 0.00 0.00 -3.75; Ir 0.00 1.96 -5.72; Ir -1.96 0.00 -5.72; Ir 1.96 0.00 -5.72; Ir 0.00 -1.96 -5.72; Ir -1.97 1.97 -3.74; Ir 1.97 1.97 -3.74; Ir -1.97 -1.97 -3.74; Ir 1.97 -1.97 -3.74; Ir 0.00 1.94 -1.75; Ir -1.95 0.00 -1.75; Ir 1.95 0.00 -1.75; Ir 0.00 -1.95 -1.75"}}], "run_times": ["rev-vdW-DF2 single points on a crystal at several volumes in VASP (1 atoms): 359 s on 16 vCPUs (AMD EPYC).", "RPBE single points on a crystal at several volumes in VASP (1 atoms): 35 s on 16 vCPUs (AMD EPYC).", "BEEF-vdW single points on a crystal at several volumes in VASP (1 atoms): 226 s on 16 vCPUs (Intel Xeon).", "r²SCAN+rVV10 single points on a crystal at several volumes in VASP (1 atoms): 80 s on 16 vCPUs (AMD EPYC).", "a search with the learned potential PET-MAD, 4 runs (48 atoms): 39 to 57 s each on 16 vCPUs (AMD EPYC).", "rev-vdW-DF2 relaxation of a slab in VASP, with the learned potential PET-MAD choosing the steps, 5 runs (48 atoms): 438 to 837 s each on 16 vCPUs (AMD EPYC, Intel Xeon).", "rev-vdW-DF2 single point on a slab in VASP, with Bader's charges by critic2, 4 runs (48 atoms): 296 to 515 s each on 16 vCPUs (AMD EPYC, Intel Xeon).", "RPBE, BEEF-vdW and r²SCAN+rVV10 single points on a slab in VASP, 4 runs (48 atoms): 2,167 to 2,843 s each on 16 vCPUs (AMD EPYC).", "rev-vdW-DF2 test for spin in VASP, 4 runs (48 atoms): 1,022 to 1,624 s each on 16 vCPUs (AMD EPYC).", "rev-vdW-DF2 relaxation of a molecule, and its single points in four functionals, in VASP, 2 runs (2 to 4 atoms): 132 to 344 s each on 16 vCPUs (AMD EPYC)."]}